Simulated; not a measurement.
{"formula": "LaHfAuAs3", "space_group": "P2_1/m", "property": "relaxed structure and formation energy", "method": {"name": "r²SCAN", "program": "dft", "known_error": "On compounds other than oxides and halides in our tests, it missed measured formation enthalpies by 0.06 eV per atom and volumes by 1.6% on average. Its competing phases and elements may have used any of our builds. Put on one zero, their energies agreed within 0.13 meV per atom in nine of ten, but about one magnetic run in fifty ended in another state."}, "notes": ["The values with spin–orbit coupling rest on a further run, with no atom moved. All the others leave it out.", "The hull is built from a list of measured and predicted phases of these elements, in the same method. Most of those were relaxed by a learned potential and then loosely by DFT, which in a few left the potential's cell as it was.", "In our tests the cohesive energies of 22 transition metals missed by 0.4 eV per atom on average, and a compound carries its elements' errors in proportion.", "The states at the Fermi level are averaged over about 0.1 eV.", "A label such as As1 counts that element's sites, in the structure's order.", "Our list of phases has no other structure of this formula, so none was compared."], "values": {"formation_energy_eV_per_atom": -0.994, "energy_above_hull_meV_per_atom": 40, "cohesive_energy_eV_per_atom": 4.71, "band_gap_eV": 0.0, "states_at_fermi_level_per_eV_per_atom": 0.33, "unenhanced_sommerfeld_coefficient_mJ_per_K2_per_mol_of_atoms": 0.77, "density_g_per_cm3": 8.89, "volume_Å3_per_atom": 23.01, "magnetic_order": "none", "formation_energy_with_spin_orbit_eV_per_atom": -1.0, "band_gap_with_spin_orbit_eV": 0.0, "states_at_fermi_level_with_spin_orbit_per_eV_per_atom": 0.33, "dimensions_of_bonding": 3, "is_polar": false, "nearest_neighbours_Å": {"Au–As": 2.57, "Hf–As": 2.71, "La–As": 2.99}, "neighbours": {"La": "8 As at 2.99 to 3.77 Å, 1 Au at 3.33 Å, 2 Hf at 3.95 and 4.04 Å and 2 La at 3.99 Å [2 more Au at 3.96 Å]", "Hf": "6 As at 2.71 to 2.74 Å and 2 Au at 3.17 Å [HfAs₆ octahedron, angles 84 to 104°]", "Au": "4 As (2 at 2.57, 1 at 2.66 and 1 at 3.20 Å), 2 Au at 2.84 Å, 2 Hf at 3.17 Å and 1 La at 3.33 Å [1 more As at 3.69 Å]", "As1": "1 Au at 2.66 Å, 2 Hf at 2.73 Å and 3 La (2 at 3.07 and 1 at 3.38 Å)", "As2": "3 Hf (1 at 2.71 and 2 at 2.72 Å) and 2 La at 2.99 Å", "As3": "3 Au (2 at 2.57 and 1 at 3.20 Å), 1 Hf at 2.74 Å and 3 La (2 at 3.24 and 1 at 3.77 Å)"}, "shortest_distances_of_other_pairs_Å": {"Hf–Hf": 3.99}, "lowest_mixture_of_other_formulas": [{"formula": "HfAs2", "space_group": "Pnma", "share_of_atoms": 0.5, "formation_energy_eV_per_atom": -0.842, "structure_is_from": "the Materials Project"}, {"formula": "LaAs", "space_group": "Fm-3m", "share_of_atoms": 0.333, "formation_energy_eV_per_atom": -1.838, "structure_is_from": "the Materials Project"}, {"formula": "Au", "share_of_atoms": 0.167}], "energy_above_that_mixture_meV_per_atom": 40}, "structure": {"cell": {"a": 7.86, "b": 3.992, "c": 9.156, "beta": 105.99}, "sites": [["La", "2e", 0.2132, 0.25, 0.2458], ["Hf", "2e", 0.6808, 0.25, 0.1626], ["Au", "2e", 0.1185, 0.25, 0.5783], ["As", "2e", 0.0926, 0.25, 0.8621], ["As", "2e", 0.5597, 0.25, 0.8555], ["As", "2e", 0.6958, 0.25, 0.4648]], "relaxed_in": "r²SCAN", "before_relaxation": {"source": "a calculated one from the Alexandria database", "space_group": "P2_1/m", "cell": {"a": 7.779, "b": 3.998, "c": 9.216, "beta": 105.53}, "sites": [["La", "2e", 0.2139, 0.25, 0.2515], ["Hf", "2e", 0.6812, 0.25, 0.1631], ["Au", "2e", 0.119, 0.25, 0.5852], ["As", "2e", 0.0911, 0.25, 0.8678], ["As", "2e", 0.5633, 0.25, 0.8566], ["As", "2e", 0.6867, 0.25, 0.4633]]}}, "notes_on_the_results": {"notes": ["DFT reaches this structure both by itself and after a learned potential has taken the relaxation's first steps. No distortion of lower symmetry was looked for, except any that an order of spins or orbitals brings, so the crystal may be unstable against one.", "Through its 8 As, La shares faces with 2 La and 1 Hf, edges with 4 La, 3 Hf and 3 Au, and corners with 6 Hf and 6 Au. Through its 6 As, Hf shares a face with 1 La, edges with 3 La, 4 Hf and 2 Au, and corners with 6 La and 1 Au. Through its 4 As, Au shares edges with 3 La, 2 Hf and 2 Au, and corners with 6 La, 1 Hf and 2 Au (Au–As–Au 102°).", "The formation energy is relative to double hcp La, hcp Hf, fcc Au and black As (not its usual form).", "No lower state came from starting with parallel spins."]}, "run_times": {"relaxation_and_ground_state": ["The learned potential PET-MAD, first guess at the structure, which DFT may not use (12 atoms): 11 s on 4 vCPUs (AMD EPYC).", "r²SCAN single point, 3 runs (12 atoms): from 24 s (120 k-points, light settings) to 28 s (36 k-points, spin-polarised) on 4 vCPUs (Intel Xeon), summing to 80 s.", "r²SCAN single point, 3 runs (12 atoms): from 8 s (120 k-points, spin-polarised, light settings) to 18 s (320 k-points) on 16 vCPUs, summing to 42 s.", "r²SCAN relaxation, 2 runs (12 atoms): 26 s (60 k-points, 6 steps) and 31 s (144 k-points, 7 steps) on 16 vCPUs (Intel Xeon).", "r²SCAN single point with band energies (12 atoms, 168 k-points, bands at 251 k-points): 27 s on 16 vCPUs (Intel Xeon).", "r²SCAN single point with density of states (12 atoms, 72 k-points, 576-point k-mesh for the density of states): 15 s on 16 vCPUs (AMD EPYC).", "r²SCAN+SOC single point with density of states (12 atoms, 72 k-points, 576-point k-mesh for the density of states): 42 s on 16 vCPUs (AMD EPYC).", "Together these used 55 vCPU-minutes."]}}